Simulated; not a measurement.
{"formula": "K6U5O15(AsO4)2", "space_group": "P2_1/c", "property": "effective masses", "method": {"name": "r²SCAN without spin–orbit coupling or phonons, as the bare bands' conductivity masses, averaged over each edge's carriers at 300 K", "program": "The DFT code and BoltzTraP2 26.3.1"}, "notes": ["A carrier's mass is the harmonic mean over directions.", "The distance to the next band is the least at one k-point, among the states within 0.1 eV of the edge.", "A density-of-states mass gives the effective density of states at 300 K, and can lie under the conductivity mass where a band isn't parabolic.", "Values are capped at 50 mₑ. A heavier mass is only rough, and the interpolation's noise can make it far too light.", "In reality an actinide's 5f bands are much changed by spin–orbit coupling and by correlation, which are left out, so the figures for any edge that is made of them are only a rough guide.", "Coordinates of k are in the reciprocal axes of the conventional cell.", "The remaining notes are on the crystal's structure and ground state.", "Where empty 5f levels set the gap, that in r²SCAN can be far narrower than a hybrid functional's, and we haven't tested it against measurement.", "With spin–orbit coupling a gap in r²SCAN is usually too narrow, so it needn't be nearer the real one than the gap without."], "caution": "Some of these results are doubtful; see the notes after them.", "structure": {"cell": {"a": 6.891, "b": 24.806, "c": 7.148, "beta": 98.89}, "sites": [["K", "4e", 0.2424, 0.2121, 0.697], ["K", "4e", 0.37, 0.1152, 0.2312], ["K", "4e", 0.4552, 0.0405, 0.7345], ["U", "2a", 0, 0, 0], ["U", "4e", 0.0935, 0.5814, 0.016], ["U", "4e", 0.1544, 0.644, 0.5304], ["As", "4e", 0.2865, 0.705, 0.0469], ["O", "2c", 0, 0, 0.5], ["O", "4e", 0.0634, 0.5721, 0.3278], ["O", "4e", 0.1021, 0.5685, 0.7007], ["O", "4e", 0.1061, 0.16, 0.9916], ["O", "4e", 0.161, 0.1074, 0.5337], ["O", "4e", 0.1577, 0.7377, 0.5295], ["O", "4e", 0.1934, 0.6652, 0.8571], ["O", "4e", 0.209, 0.6634, 0.2127], ["O", "4e", 0.2593, 0.022, 0.025], ["O", "4e", 0.3531, 0.5586, 0.0638], ["O", "4e", 0.4186, 0.6313, 0.5674], ["O", "4e", 0.472, 0.2121, 0.4213]], "relaxed_in": "r²SCAN", "starting_structure": "a measured one from the Crystallography Open Database"}, "values": {"electron_mass_mₑ": "over 50", "electron_masses_by_direction_mₑ": {"along c": "over 50", "along b": "over 50", "normal to the bc plane": "over 50"}, "electron_density_of_states_mass_mₑ": 32, "effective_density_of_conduction_states_at_300_K_per_cm3": 4.5e+21, "conduction_bottom_at": "zone-boundary point k = (0.5, 0, 0)", "distance_to_the_next_conduction_band_eV": 0.0, "hole_mass_mₑ": 5.7, "hole_masses_by_direction_mₑ": {"normal to the bc plane": 3.3, "along c": 4.5, "along b": "over 50"}, "hole_density_of_states_mass_mₑ": 5.4, "effective_density_of_valence_states_at_300_K_per_cm3": 3.1e+20, "valence_top_at": "Γ", "distance_to_the_next_valence_band_eV": 0.0}, "ground_state": {"method": "r²SCAN", "program": "dft", "energy_above_hull_meV_per_atom": 0, "magnetic_order": "none"}, "notes_on_the_results": {"notes": ["The conduction band comes within 0.02 eV of its bottom at Γ too.", "Electrons, whose edge lies at the zone-boundary point k = (0.5, 0, 0): 51 mₑ along c, 350 along b and over 5100 normal to the bc plane, with a harmonic mean of 130. Their band comes within 0.02 eV of that edge at Γ, where the gap counts as direct. Their density-of-states mass, with all bands and valleys, is 31.6 mₑ. Two bands meet at the edge, to within 5 meV.", "Holes, whose edge lies at Γ: 3.30 mₑ normal to the bc plane, 4.45 along c and 11000 along b, with a harmonic mean of 5.68. Their density-of-states mass, with all bands and valleys, is 5.35 mₑ. Two bands meet at the edge, to within 5 meV.", "HSE06 puts the conduction bottom at zone-boundary point k = (0, 0.5, 0.5), so the electrons' masses may differ from these.", "The remaining notes are on the crystal's structure and ground state.", "The ground state's band edges weren't searched for again with spin–orbit coupling, so its gap with that may be too wide."], "on_the_method": {"known_error": "We have no test on bands as narrow as its electrons' and holes', whose masses depend strongly on the functional, and whose real carriers often hop as small polarons."}}, "run_times": {"this_property": ["r²SCAN single point with band energies, 7 runs (72 atoms, 12 k-points): from 40 s (bands at 22 k-points) to 3.4 min (bands at 160 k-points) on 16 vCPUs (AMD EPYC), summing to 14 min.", "BoltzTraP2, band interpolation and Boltzmann transport (72 atoms, 30 bands, 130 irreducible k-points): 4 s on 4 vCPUs (Intel Xeon).", "Together these used 3.8 vCPU-hours."]}}